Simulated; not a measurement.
{"material": "amorphous Si₆₉La₂₁Al₁₀ oxynitride with 50% N", "nominal_atomic_percent": {"Al": 4.04, "La": 8.48, "N": 29.81, "O": 29.81, "Si": 27.87}, "how_its_cells_were_made": "The learned potential PET-MAD-S 1.6 cooled 6 melts of about 101 atoms (starting temperature 3700 to 4200 K) at 82 to 93 K/ps, with its pressure corrected to DFT's, to 45% of their starting temperature, and then to 300 K in a few ps. VASP, in r²SCAN+rVV10 without spin, then relaxed each glass's atoms and volume at 0 K. Springs kept the hot anions from pairing. So fast a quench leaves more disorder than a real glass has, and the composition may really crystallise or unmix.", "cell": "Number 5 of 6. One cell's values scatter about the glass's.", "atoms_in_the_cell": {"Al": 4, "La": 8, "N": 30, "O": 29, "Si": 28}, "structure": {"method": "A learned potential's quench, last relaxed in r²SCAN+rVV10 by our DFT code.", "cubic_cell_side_angstrom": 10.71, "positions_angstrom": {"Al": [[0.88, 10.67, 1.5], [1.4, 0.23, 5.5], [3.11, 8.4, 8.41], [8.8, 10.01, 6.48]], "La": [[9.32, 2.22, 1.49], [4.58, 7.49, 5.05], [8.25, 6.7, 8.25], [4.39, 7.24, 0.9], [8.99, 8.56, 1.39], [0.17, 7.85, 5.86], [5.57, 3.39, 3.21], [10.31, 10.47, 9.1]], "N": [[10.03, 3.69, 3.51], [4.57, 9.53, 10.56], [5.92, 5.6, 4.01], [2.82, 10.04, 1.94], [1.15, 1.94, 1.7], [6.25, 6.06, 6.66], [2.95, 0.93, 6.27], [6.93, 3.54, 5.36], [5.54, 0.43, 7.37], [6.18, 1.05, 10.03], [6.01, 5.39, 1.38], [2.47, 8.19, 10.21], [8.51, 5.63, 2.32], [7.47, 2.5, 8.0], [9.61, 2.92, 6.19], [3.57, 4.99, 7.9], [9.81, 4.11, 8.67], [1.2, 1.97, 4.58], [7.78, 4.06, 10.51], [5.94, 6.08, 9.36], [1.69, 0.28, 10.44], [1.92, 9.32, 4.74], [7.66, 0.86, 5.61], [1.73, 3.38, 9.94], [2.68, 7.19, 3.04], [5.92, 9.45, 5.04], [3.71, 1.81, 0.69], [3.42, 1.87, 3.33], [6.84, 7.84, 2.88], [1.17, 5.79, 9.48]], "O": [[10.16, 5.78, 6.77], [8.47, 5.75, 4.89], [5.22, 3.58, 10.08], [0.57, 9.06, 2.36], [3.09, 10.07, 8.24], [2.14, 4.31, 3.1], [10.58, 10.54, 6.42], [5.45, 0.31, 1.89], [8.05, 10.61, 8.09], [1.43, 7.93, 7.93], [1.31, 3.91, 6.88], [5.19, 1.43, 4.91], [7.79, 10.24, 3.14], [8.63, 6.62, 10.58], [7.26, 9.51, 0.33], [8.57, 8.84, 5.06], [9.62, 1.16, 3.93], [4.32, 7.5, 7.56], [10.23, 4.5, 0.6], [10.48, 8.28, 10.04], [3.64, 3.5, 5.51], [0.22, 6.17, 3.82], [2.43, 5.76, 5.33], [3.83, 1.85, 8.76], [3.51, 5.43, 10.69], [9.29, 8.56, 7.49], [7.41, 2.05, 2.92], [9.32, 1.85, 9.87], [9.91, 0.01, 0.94]], "Si": [[3.84, 0.64, 7.66], [1.07, 7.49, 9.52], [9.5, 5.23, 3.69], [2.75, 4.51, 6.45], [2.05, 1.96, 0.19], [8.73, 5.25, 0.66], [8.02, 0.93, 3.9], [8.52, 3.1, 9.22], [2.69, 4.86, 9.47], [3.6, 1.89, 5.08], [5.98, 0.26, 5.74], [3.88, 0.74, 2.07], [6.16, 4.83, 10.49], [0.32, 4.39, 9.87], [6.91, 5.2, 5.35], [2.02, 8.83, 3.13], [7.89, 2.58, 6.31], [10.31, 2.52, 4.65], [6.81, 0.92, 8.43], [10.41, 4.21, 7.05], [1.88, 5.82, 3.69], [2.92, 9.77, 0.03], [5.92, 10.37, 0.37], [6.84, 6.17, 2.66], [5.08, 6.03, 7.92], [7.23, 8.96, 4.06], [1.82, 2.64, 3.12], [4.78, 2.06, 10.08]]}}, "density": {"method": "The volume that VASP's r²SCAN+rVV10 gave after the learned potential's quench.", "known_error": "It was 4% from the measured density (root mean square) in 45 oxide glasses and dense films.", "g_per_cm3": 3.91}, "thermal_conductivity": {"method": "Calculated by the harmonic theory of Allen and Feldman, in r²SCAN+rVV10 without spin, by our plane-wave PAW DFT code. That relaxed the cell's atoms again at its volume, to 0.003 eV/Å, and found its force constants by perturbation theory, at 500 eV and Γ. They were interpolated to 4×4×4 wavevectors, with the long-ranged forces of the Born charges. A mode's diffusivity sums its couplings to the others by the heat flux, and we gave that sum's delta function a Gaussian's standard deviation of 1.5 meV, which is four spacings of the lower half of the modes. The modes have Bose–Einstein statistics, and the structure is frozen at every temperature. Anharmonicity, the long free paths of sound waves, any electrons' heat and a film's interfaces are left out.", "known_error": "It usually reads low, and it failed its check on films. For about 55 bulk oxide glasses at room temperature, it gave a median 0.8 of the measured value, and 0.65 to 1.1 for eight in ten. About a quarter of those were measured as diffusivities, which we multiplied by our own heat capacities. For 19 oxide and nitride films the median was 0.8 too, but that range was 0.5 to 1.6, and it predicted the changes between one laboratory's films no better than assuming none. In–Zn and In–Ga–Zn oxides read 0.45 to 0.75, and no oxide of Hf or Zr could be checked. Other temperatures are nearly unchecked, and the cold values can be much lower still, as Si₃N₄'s was at 100 K.", "at_300_k_w_per_m_k": 0.955, "along_x_y_and_z_at_300_k_w_per_m_k": [0.927, 0.953, 0.985], "by_temperature_w_per_m_k": {"100 K": 0.381, "150 K": 0.588, "200 K": 0.747, "250 K": 0.866, "300 K": 0.955, "400 K": 1.07, "500 K": 1.15, "600 K": 1.19}}, "dielectric_response": {"method": "Perturbation theory in r²SCAN+rVV10 by our DFT code, on a shifted 2×2×2 mesh, with the ions' part from the harmonic modes at Γ. One soft mode can dominate that part in a cell.", "known_error": "These weren't themselves checked against measurements. In 356 oxide cells both constants were a median 2% above those of a method in VASP, whose static constant erred by about 25% against measured oxides. That one was 1.6 to 1.8 times too high for five of nine films with much La or Zr, and only 0.4 to 0.6 of the four highest measured constants, those of Nb₂O₅, SrTa₂O₆, LaLuO₃ and a bismuth borate.", "electronic_dielectric_constant": 3.75, "static_dielectric_constant": 11.1, "mean_born_charges_e": {"Al": 2.75, "La": 4.07, "N": -2.46, "O": -2.11, "Si": 3.26}}, "run_times": ["r²SCAN+rVV10 relaxation, perturbation theory with a field and Allen–Feldman sums in our DFT code (99 atoms): 389 s on 16 vCPUs (AMD EPYC)."]}